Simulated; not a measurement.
{"formula": "NaHf2(AsO4)3", "space_group": "R-3c", "property": "point defect", "of": {"defect": "F on O's site", "site": ["O", "36f", 0.0227, 0.1838, 0.9166]}, "method": {"name": "r²SCAN supercell at one k-point, searched from several starting structures in PBEsol, corrected for its size, and set against HSE06's band edges", "program": "VASP 6.6.1, with our DFT code for the band edges and the permittivity, and pydefect 0.10.1 for the correction"}, "notes": ["Charges from +1 to −1 were calculated, in a supercell of 108 atoms whose images lie 9.3 Å apart. There, at one mean-value k-point, away from Γ, VASP relaxed twelve defect structures with PBEsol, and then, with r²SCAN, the best at each charge that the defect held. A relaxation stops, often at its first step in the second functional, once it is predicted to gain under 4 meV more in the first or 8 meV in the second, and that gain is counted. One that runs out of steps may have up to 50 meV left. The size correction (after Kumagai and Oba) uses a static permittivity of 8.4 to 9.5 by axis. Of two sites it is on the one that is lowest at a charge of +1, by 0.01 eV in PBEsol. Its other charges were started only there, and on another site its levels may differ.", "The remaining notes are on the crystal's structure and ground state.", "The gap in r²SCAN is typically 20 to 30% too narrow, by our tests."], "caution": "Some of these results are doubtful; see the notes after them.", "structure": {"cell": {"a": 9.168, "c": 22.932}, "sites": [["Na", "6b", 0, 0, 0], ["Hf", "12c", 0, 0, 0.1426], ["As", "18e", 0.2909, 0, 0.25], ["O", "36f", 0.0111, 0.1923, 0.1902], ["O", "36f", 0.0227, 0.1838, 0.9166]], "relaxed_in": "r²SCAN", "starting_structure": "a calculated one from the Materials Cloud three-dimensional crystals database, as copied in the data set Massive Atomic Diversity"}, "values": {"host_band_gap_eV": 6.2, "stable_charges": [1, -1], "further_charges_may_be_stable": true, "transition_levels": [{"charges": "+1/-1", "above_valence_band_eV": 3.06, "below_conduction_band_eV": 3.14}], "formation_energy_with_fermi_level_at_valence_band_top_eV": {"+1": -1.75, "-1": 4.37}, "formation_energy_with_fermi_level_in_mid_gap_eV": 1.27, "growth_for_these_energies": {"favours_the_defect": "most", "chemical_potentials_from_elements_at_0_K_eV": {"F": -3.08, "O": -1.63}, "in_equilibrium_with": ["solid Hf₂O(AsO₄)₂ (structure by analogy)", "solid As₂O₃ from the Materials Project", "solid HfO₂ from the Materials Project", "solid Na₇Hf₆F₃₁ (structure by analogy)"]}}, "ground_state": {"method": "r²SCAN", "program": "our DFT code", "energy_above_hull_meV_per_atom": 0, "magnetic_order": "none"}, "notes_on_the_results": {"notes": ["Aligned by the mean electrostatic potential, HSE06's valence-band top lies 0.82 eV below r²SCAN's, and its conduction-band bottom 0.43 eV above r²SCAN's, whose gap is 4.95 eV with the supercell's settings. These values leave out spin–orbit coupling, which hardly changes the ground state's gap. Unless it is said below, a deep level stays put while those edges move, so its depth changes by that edge's shift.", "The level (+1/−1) takes more than one electron at once, but there the charge 0 lies 0.02 eV higher with its hole self-trapped (and its self-interaction taken out), so near that a negative U isn't shown.", "At a charge of +1, it has 1 As at 1.81 Å and 1 Hf at 2.28 Å, where O had 1 As at 1.68 Å, 1 Hf at 2.09 Å and 1 Na at 2.49 Å (of which 1 Na is now 2.69 Å away). At a charge of −1, it has 1 Hf at 1.94 Å and 1 Na at 2.25 Å, where O had 1 As at 1.68 Å, 1 Hf at 2.09 Å and 1 Na at 2.49 Å (of which 1 As is now 3.37 Å away), and one As atom has moved 1.6 Å away from the defect's site.", "The following capture's numbers are only for information, and aren't settled, since one of its two states is never stable. At a charge of 0 the defect can capture an electron from the conduction-band bottom, which frees 3.16 eV. The atoms then move, by 4.0 amu^½ Å in mass-weighted distance, and give 1.41 eV to phonons, so the emission peaks at 1.74 eV. Of that relaxation, 0.32 eV is the correction for the cell's size, mostly for the ions' polarisation beyond it. The motion and its forces are only those within the cell. By the forces that set off that motion, the phonons' mean energy is 70 meV, and so the Huang–Rhys factor is 20. That makes the band 0.74 eV wide at half its height in the cold, and 0.79 eV at 300 K. The two states' parabolas cross 0.54 eV up, which is the classical barrier to capture without light. Any error in HSE06's gap passes into these energies. This capture is at the level (0/−1), 3.04 eV above the valence-band top and 3.16 eV below the conduction-band bottom. That isn't among the levels above, since the state at a charge of 0 misses being stable by 0.02 eV where it comes nearest. In that state the hole traps itself. 36% of its orbital is on one As, with 51% in all on three O nearby. The As's 3 bonds to O, of 1.77 Å, shorten by 0.06 Å. The As moves 0.24 Å relative to those neighbours.", "With the Fermi level at the valence-band top, the formation energy is 1.33 eV at a charge of 0. By these runs that charge is never stable.", "F₂ and O₂ are taken as no richer than at 1000 K and 1 bar, and all else is at 0 K. With the Fermi level less than 1.75 eV above the valence-band top, or less than 1.83 eV below the conduction-band bottom, its energy is below zero, so it would form until it had pushed the Fermi level back.", "Only the nearest neighbours are listed, so longer bonds may be left out. HSE06 often makes so wide a gap too narrow, by a few tenths of an eV or, in the widest, by over 2 eV, so levels may lie further from one edge or both than is given, and one just inside the true gap may be missed. The edges' error also passes into the formation energies of charged states, and of those with a shallow or localised carrier."], "on_the_method": {"known_error": "Twenty donors' levels were 0.15 eV from measured ones on average, but the seven deeper than 0.1 eV were 0.4 off and the worst 1.4; formation energies were 0.5 eV off for Schottky and Frenkel pairs, nearly all in halides, and a like calculation of neutral oxygen vacancies was 0.8 eV off."}}, "run_times": {"this_property": ["Our DFT code, HSE06 single point (36 atoms, 2×2×2 k-mesh): 71 s on 16 vCPUs (AMD EPYC).", "Our DFT code, r²SCAN single point with band energies (36 atoms, 50 k-points, bands at 4 k-points): 10 s on 16 vCPUs (AMD EPYC).", "Our DFT code, r²SCAN DFPT Γ-point phonons, permittivity and Born charges with their ground state (36 atoms, 16 k-points, further k-points of its own for the field's response): 96 s on 16 vCPUs (AMD EPYC).", "pydefect, finite-size charge corrections, 18 runs: 2 to 5 s each on 4 vCPUs, summing to 49 s.", "Its runs, timed or not, include those on the perfect crystal, and any on an element, but not those behind its hull of competing phases."]}}